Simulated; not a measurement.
{"formula": "Sr2MgMoO6", "space_group": "I4/m", "property": "orbital make-up of the electronic states", "method": {"name": "r²SCAN, with Löwdin's projections of the states", "program": "our DFT code", "known_error": "In our tests on 61 crystals, our DFT code and VASP agreed within 0.05 eV on a centre and 1 point on a share nine times in ten, but another choice of orbitals often changes a share by 10 to 60% of itself, and typically moves a centre by 0.1 eV, or by 0.3 for an early metal's d and 0.7 for a metal's p."}, "notes": ["Our DFT code projects the states on free atoms' orbitals, made orthogonal by Löwdin's method, and our own script averages over energy, so counts and shares are approximate.", "A shell's centre is the mean energy of the middle 80% of its filled states, over all its element's atoms, and its marks are the means around their 10% and 90% points. Its count includes its share of the bonds, so a formally empty shell has one too.", "What a shell has below the lowest energy that is counted, as in the 2s bands of N, O and F, is left out, so its count can be short.", "Energies are from the valence-band top, and states are counted down to −12 eV. A shell may have gaps between its marks, so its centre is a mean and needn't be a level. Weight in a distant band can pull a mark far out, and the centre too.", "The shares of the highest filled and the lowest empty state are means over any states that are degenerate with them. Those within 0.3 eV can differ, since a flatter band nearby can outweigh that state.", "The rest of the states lies in shells that aren't named, such as most elements' outer s, or in no orbital, as between the atoms. Most metals' empty p shells aren't projected on, so their neighbours' counts and shares take in part of that weight.", "The empty d shell of Sr is projected on for the shares, and not for the counts.", "The d shell of Sr is wide enough to take in part of the neighbours' states, so its weight in the filled states can be too high.", "The remaining notes are on the crystal's structure and ground state.", "A measured crystal that otherwise matches it is reported with a distortion to a lower symmetry, which the calculated one lacks.", "The gap in r²SCAN is typically 20 to 30% too narrow, by our tests."], "values": {"filled_shells": {"Mo 4d": {"electrons_per_atom": 3.3, "centre_eV": -4.21, "lower_mark_eV": -4.9, "upper_mark_eV": -3.4}, "O 2p": {"electrons_per_atom": 5.1, "centre_eV": -2.02, "lower_mark_eV": -4.4, "upper_mark_eV": -0.4}}, "shares_within_0.3_eV_of_the_valence_band_top_percent": {"O 2p": 97, "Sr 4d": 2, "the rest": 1}, "shares_within_0.3_eV_of_the_conduction_band_bottom_percent": {"Mo 4d": 62, "O 2p": 25, "Sr 4d": 7, "the rest": 5}, "shares_of_the_highest_filled_state_percent": {"O 2p": 98, "Sr 4d": 2, "the rest": 1}, "shares_of_the_lowest_empty_state_percent": {"Mo 4d": 67, "O 2p": 18, "Sr 4d": 9, "the rest": 5}}, "structure": {"cell": {"a": 5.559, "c": 7.959}, "sites": [["Sr", "4d", 0, 0.5, 0.25], ["Mg", "2a", 0, 0, 0], ["Mo", "2b", 0, 0, 0.5], ["O", "4e", 0, 0, 0.259], ["O", "8h", 0.2239, 0.2946, 0]], "relaxed_in": "r²SCAN", "starting_structure": "a measured one from the Crystallography Open Database"}, "ground_state": {"method": "r²SCAN", "program": "our DFT code", "energy_above_hull_meV_per_atom": 0, "magnetic_order": "none"}, "notes_on_the_results": {"notes": ["The remaining notes are on the crystal's structure and ground state.", "The crystal's relaxation began in space group P-1 with 10 atoms in the primitive cell, and ended within 0.03 Å of the higher symmetry of space group I4/m."]}, "run_times": {"this_property": ["Our DFT code, r²SCAN single point with density of states, 2 runs (10 atoms, 252 k-points, 2,016-point k-mesh for the density of states): 31 to 36 s each on 16 vCPUs (AMD EPYC).", "Of these, the runs added for the analysis of the shells (methods run: r²SCAN) used 9.6 vCPU-minutes.", "Of these, the runs added for the analysis of the band edges (methods run: r²SCAN) used 8.3 vCPU-minutes.", "A calculation may also rest on runs that weren't added for it."]}}